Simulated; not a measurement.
{"formula": "Lu2Si2O7", "space_group": "P4_32_12", "property": "lattice thermal conductivity", "of": {"temperature_K": 600}, "method": {"name": "the phonons' Boltzmann equation with three-phonon, four-phonon and isotope scattering, and wave-like tunnelling between branches, on forces from r²SCAN", "program": "The DFT code, phono3py 4.13 and FourPhonon 1.3, with our own scripts for the force constants", "known_error": "In our test of r²SCAN near 300 K on 44 crystals that are bonded in three dimensions, it lay typically 13% above single crystals' measured values and 50% above polycrystals', and one in ten was off by a factor of 2."}, "notes": ["The conductivity is a mean over directions, for the perfect lattice as it is at 0 K, whether or not that survives to this temperature.", "The force constants were fitted to the forces in 36 randomly displaced supercells, with Born charges found by perturbation theory with r²SCAN.", "The strongest bonds set the cubic forces' share, which says little of a loosely held atom.", "The carriers' medians are weighted by the heat that each mode carries, and that of the free path needn't be the product of the other two. These medians follow whichever modes still carry the heat, so more scattering can raise them.", "Branches are counted from the lowest at each wavevector.", "The phonons' mesh has 75 wavevectors, and a listed mode's share of the heat is that of all its equivalent wavevectors together. The modes nearest Γ also stand for the longer waves that the mesh misses, so their shares, and those of the lowest frequencies, depend on the mesh.", "Tunnelling between branches is in the conductivity, and is left out of the shares of the heat and of the medians.", "The grains' walls are taken to scatter every phonon.", "Wavevectors q are in the reciprocal axes of the conventional cell.", "The remaining notes are on the crystal's structure and ground state.", "A real form can lie above another if it is made at high pressure or temperature. DFT can also misrank two forms, as r²SCAN puts rutile above anatase, and hcp Co above bcc.", "The gap in r²SCAN is typically 20 to 30% too narrow, by our tests."], "caution": "Some of these results are doubtful; see the notes after them.", "values": {"conductivity_W_per_m_K": 3.4, "conductivity_by_axis_W_per_m_K": null, "isotopically_pure_conductivity_W_per_m_K": 3.4, "conductivity_in_100_nm_grains_W_per_m_K": 2.5, "frequency_below_which_heat_is_carried_in_100_nm_grains_cm-1": {"50%": 66, "90%": 146}, "percent_of_heat_by_the_lowest_three_branches_in_100_nm_grains": 61, "lattice_thermal_diffusivity_mm2_per_s": 1.1, "isochoric_heat_capacity_MJ_per_m3_K": 3.13, "heat_carriers": {"median_free_path_nm": 27, "median_speed_km_per_s": 2.8, "median_lifetime_ps": 8.6, "percent_of_heat_capacity_that_carries_half_the_heat": 0.53}, "frequency_below_which_heat_is_carried_cm-1": {"50%": 64, "90%": 131}, "percent_of_heat_by_frequency_cm-1": {"0 to 40": 24, "40 to 60": 23, "60 to 80": 34, "80 to 100": 5, "100 to 120": 3, "120 to 140": 3, "140 to 160": 3, "160 to 180": 0, "180 to 200": 0, "over 200": 5}, "percent_of_heat_by_branch": {"1": 28, "2": 28, "3": 14, "4": 3, "5": 10, "6": 1, "7 to 132": 16}, "modes_that_carry_the_most_heat": [{"branch": 2, "at": "q = (1/5, 0, 0)", "equivalent_wavevectors": 4, "frequency_cm-1": 34, "speed_km_per_s": 3.1, "lifetime_ps": 37, "percent_of_heat": 10.5}, {"branch": 3, "at": "q = (1/5, 0, 0)", "equivalent_wavevectors": 4, "frequency_cm-1": 66, "speed_km_per_s": 5.5, "lifetime_ps": 9.6, "percent_of_heat": 8.5}, {"branch": 1, "at": "q = (1/5, 0, 1/3)", "equivalent_wavevectors": 8, "frequency_cm-1": 42, "speed_km_per_s": 2.7, "lifetime_ps": 19, "percent_of_heat": 7.1}, {"branch": 1, "at": "q = (1/5, 0, 0)", "equivalent_wavevectors": 4, "frequency_cm-1": 30, "speed_km_per_s": 2.8, "lifetime_ps": 27, "percent_of_heat": 6.3}, {"branch": 5, "at": "q = (1/5, 0, 1/3)", "equivalent_wavevectors": 8, "frequency_cm-1": 80, "speed_km_per_s": 4.4, "lifetime_ps": 5.5, "percent_of_heat": 5.2}, {"branch": 5, "at": "q = (0, 0, 1/3)", "equivalent_wavevectors": 2, "frequency_cm-1": 64, "speed_km_per_s": 6.2, "lifetime_ps": 8.5, "percent_of_heat": 4.5}, {"branch": 2, "at": "q = (1/5, 0, 1/3)", "equivalent_wavevectors": 8, "frequency_cm-1": 56, "speed_km_per_s": 3.1, "lifetime_ps": 8.8, "percent_of_heat": 4.0}, {"branch": 2, "at": "q = (1/5, 1/5, 1/3)", "equivalent_wavevectors": 8, "frequency_cm-1": 64, "speed_km_per_s": 3.5, "lifetime_ps": 7.2, "percent_of_heat": 3.9}], "heat_capacity_weighted_anharmonic_linewidth_percent_of_frequency": 2.8, "cubic_forces_at_classical_thermal_displacements_percent_of_harmonic": 19, "four_phonon_percent_of_heat_carrying_phonons_scattering": 8, "tunnelling_percent_of_conductivity": 16}, "structure": {"cell": {"a": 6.556, "c": 11.953}, "sites": [["Lu", "8b", 0.1247, 0.3523, 0.3841], ["Si", "8b", 0.0987, 0.1528, 0.8721], ["O", "4a", 0.185, 0.185, 0], ["O", "8b", 0.0286, 0.0684, 0.6248], ["O", "8b", 0.0535, 0.6649, 0.3238], ["O", "8b", 0.1385, 0.3058, 0.2017]], "relaxed_in": "r²SCAN", "starting_structure": "a measured one from the Crystallography Open Database"}, "ground_state": {"method": "r²SCAN", "program": "dft", "energy_above_hull_meV_per_atom": 9, "magnetic_order": "none"}, "notes_on_the_results": {"notes": ["The values by direction aren't settled, since the mesh of phonons is too coarse for them.", "The conductivity would be 7% higher without four-phonon scattering, and unchanged in the relaxation-time approximation.", "Our own correction for the longest sound waves, which phono3py's mesh samples poorly, gives 21% of the conductivity.", "Tunnelling isn't calculated again for the mean values without four-phonon scattering, with one isotope of each element and in grains, but is held at 0.55 W/(m K).", "By the fitted force constants, the lowest optical mode at Γ is 63 cm⁻¹, moving the atoms mostly perpendicular to c, with 78% of its kinetic energy on Lu and 16% on O; and the lowest mode of the waves that double the cell, at Z, is 39 cm⁻¹, moving the atoms mostly perpendicular to c, with 72% of its kinetic energy on Lu and 19% on O. Under 40 cm⁻¹ the fit can be off by tens of cm⁻¹, and can hide a weak instability.", "A separate calculation of its harmonic spectrum, by frozen waves, found no imaginary mode at its own wavevectors.", "The remaining notes are on the crystal's structure and ground state.", "The crystal lies 9 meV per atom above another structure of this formula, a measured one (COD 8100597) in space group C2/m."]}, "run_times": {"this_property": ["Drawing of randomly displaced supercells: 3 s on 4 vCPUs (AMD EPYC).", "r²SCAN single point, 40 runs: from 13 s (132 atoms, 2 k-points) to 1.7 min (220 atoms, 6 k-points) on 16 vCPUs (AMD EPYC), summing to 21 min.", "r²SCAN DFPT permittivity and Born charges with their ground state (44 atoms, 16 k-points, further k-points of its own for the field's response): 25 s on 16 vCPUs (AMD EPYC).", "phono3py and FourPhonon, phonon Boltzmann transport with three-phonon scattering and randomly sampled four-phonon processes, after a fit of force constants to given forces (44 atoms, 75 three-phonon q-points): 4.0 min on 16 vCPUs (Intel Xeon).", "Together these used 6.9 vCPU-hours."]}}